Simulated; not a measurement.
{"formula": "La3NiRh8", "space_group": "R-3m", "property": "relaxed structure and formation energy", "method": {"name": "r²SCAN", "program": "dft", "known_error": "On magnetic metals in our tests, it missed measured formation enthalpies by 0.08 eV per atom and volumes by 2% on average. Its competing phases and elements may have used any of our builds. Put on one zero, their energies agreed within 0.13 meV per atom in nine of ten, but about one magnetic run in fifty ended in another state."}, "notes": ["A learned potential took the relaxation's first steps, and DFT finished it. No distortion of lower symmetry was looked for, except any that an order of spins or orbitals brings, so the crystal may be unstable against one.", "The hull is built from a list of measured and predicted phases of these elements, in the same method. Most of those were relaxed by a learned potential and then loosely by DFT, which in a few left the potential's cell as it was.", "In our tests the cohesive energies of 22 transition metals missed by 0.4 eV per atom on average, and a compound carries its elements' errors in proportion.", "The states at the Fermi level are averaged over about 0.1 eV.", "A label such as La1 counts that element's sites, in the structure's order.", "The formation energy is relative to double hcp La, ferromagnetic fcc Ni and fcc Rh.", "Our list of phases has no other structure of this formula, so none was compared."], "caution": "Some of these results are doubtful; see the notes after them.", "values": {"formation_energy_eV_per_atom": -0.52, "energy_above_hull_meV_per_atom": 31, "cohesive_energy_eV_per_atom": 5.52, "band_gap_eV": 0.0, "states_at_fermi_level_per_eV_per_atom": 0.9, "unenhanced_sommerfeld_coefficient_mJ_per_K2_per_mol_of_atoms": 2.12, "density_g_per_cm3": 10.12, "volume_Å3_per_atom": 17.76, "magnetic_order": "antiferromagnetic", "kind_of_order_is_decided_in_this_method": true, "net_moment_μB_per_formula_unit": 0.0, "dimensions_of_bonding": 3, "is_polar": false, "nearest_neighbours_Å": {"Rh–Rh": 2.62, "Ni–Rh": 2.65, "La–Rh": 3.04}, "neighbours": {"La1": "18 Rh (6 at 3.08 and 12 at 3.43 Å) and 2 La at 3.60 Å", "La2": "9 Rh (6 at 3.04 and 3 at 3.28 Å), 3 Ni at 3.16 Å and 4 La (3 at 3.40 and 1 at 3.60 Å)", "Ni": "6 Rh at 2.65 Å and 6 La at 3.16 Å [icosahedron]", "Rh1": "9 Rh (3 at 2.62, 3 at 2.67 and 3 at 3.08 Å) and 3 La at 3.08 Å", "Rh2": "6 Rh at 2.62 to 2.69 Å, 1 Ni at 2.65 Å and 5 La (2 at 3.04, 1 at 3.28 and 2 at 3.43 Å) [icosahedron]"}, "lowest_mixture_of_other_formulas": [{"formula": "LaRh3", "space_group": "P6_3/mmc", "share_of_atoms": 0.667, "formation_energy_eV_per_atom": -0.553, "structure_is_from": "the Materials Project"}, {"formula": "LaRh2", "space_group": "Fd-3m", "share_of_atoms": 0.25, "formation_energy_eV_per_atom": -0.731, "structure_is_from": "the Materials Project"}, {"formula": "Ni", "share_of_atoms": 0.083}], "energy_above_that_mixture_meV_per_atom": 31}, "structure": {"cell": {"a": 5.337, "c": 25.917}, "sites": [["La", "3a", 0, 0, 0], ["La", "6c", 0, 0, 0.1388], ["Ni", "3b", 0, 0, 0.5], ["Rh", "6c", 0, 0, 0.332], ["Rh", "18h", 0.1654, 0.8346, 0.4163]], "relaxed_in": "r²SCAN", "before_relaxation": {"source": "a calculated one from the Open Quantum Materials Database", "space_group": "R-3m", "cell": {"a": 5.368, "c": 26.165}, "sites": [["La", "3a", 0, 0, 0], ["La", "6c", 0, 0, 0.1388], ["Ni", "3b", 0, 0, 0.5], ["Rh", "6c", 0, 0, 0.3322], ["Rh", "18h", 0.1657, 0.8343, 0.4164]]}}, "notes_on_the_results": {"notes": ["The relaxed crystal is itself among the listed phases, one from OQMD.", "Only some starts reach its moments, and DFT often gives such a metal moments that the real one lacks, so this one's may not be real."]}, "run_times": {"relaxation_and_ground_state": ["The learned potential PET-OMat, first guess at the structure, which DFT may not use (12 atoms): 11 s on 4 vCPUs (AMD EPYC).", "r²SCAN single point, 16 runs (12 atoms): from 10 s (49 k-points, spin-polarised) to 44 s (196 k-points, spin-polarised, light settings) on 4 vCPUs (AMD EPYC), summing to 7.9 min.", "r²SCAN single point, 5 runs (spin-polarised): from 21 s (24 atoms, 98 k-points, light settings) to 83 s (24 atoms, 250 k-points) on 16 vCPUs (AMD EPYC), summing to 3.4 min.", "r²SCAN relaxation, 5 runs (spin-polarised): from 22 s (12 atoms, 196 k-points, 5 steps) to 56 s (24 atoms, 96 k-points, 4 steps) on 16 vCPUs (AMD EPYC), summing to 2.5 min.", "r²SCAN single point with band energies (24 atoms, 250 k-points, bands at 180 k-points, spin-polarised): 2.9 min on 16 vCPUs (AMD EPYC).", "Together these used 2.9 vCPU-hours."]}}